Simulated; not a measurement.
{"formula": "CaAlSiN3", "space_group": "Cc", "property": "the gap and the moments in a hybrid functional", "method": {"name": "a hybrid functional, starting from the crystal as relaxed in r²SCAN", "program": "dft", "settings": {"hybrid": "B3LYP"}, "run_in": "B3LYP", "as_run": ["The DFT code calculated the crystal as relaxed in r²SCAN, with no atom moved, in B3LYP, which has 20% exact exchange at every range, with parameters fitted to molecules."], "in_general": "Bands and any moments are made self-consistent in the hybrid from the ground state's magnetic order, with atoms held and without spin–orbit coupling. The less a crystal screens, the more exact exchange it needs. In our tests against 125 nonmagnetic solids' measured gaps, HSE06 was mostly nearer where PBE0 gave under 5 eV, which averaged 0.5 too wide. PBE0 was nearer above. Beyond 6.5 eV both fell short. The DFT code gives the levels and the moments, and our own scripts find the band edges among them.", "caveats": ["Al and Si are usually mixed on one site. Here they are ordered, in Cc."]}, "notes": ["The DFT code calculated the crystal as relaxed in r²SCAN, with no atom moved, in B3LYP, which has 20% exact exchange at every range, with parameters fitted to molecules."], "values": {"band_gap_by_B3LYP_in_eV": 5.13}, "structure": {"cell": {"a": 9.85, "b": 5.648, "c": 5.041, "beta": 90.12}, "sites": [["Ca", "4a", 0, 0.1874, 0], ["Al", "4a", 0.1765, 0.3407, 0.4675], ["Si", "4a", 0.3278, 0.1569, 0.9725], ["N", "4a", -0.0051, 0.2535, 0.5072], ["N", "4a", 0.2164, 0.3604, 0.1046], ["N", "4a", 0.2921, 0.1157, 0.6307]], "relaxed_in": "r²SCAN", "starting_structure": "a guess, made by putting its elements into the structure of NaSi2N3 from the Materials Project"}, "notes_on_the_results": {"notes": ["Band gap (B3LYP): 5.13 eV, indirect, from a point near k = (0, 0, 0.17) to Γ. At their nearest, the two edges' k-points lie 0.21 Å⁻¹ apart. The least direct gap is 5.16 eV, at Γ. r²SCAN's own gap is 3.82 eV, and its least direct gap is 3.84 eV. Here k is in the reciprocal axes of the conventional cell."]}, "run_times": {"this_calculation": ["B3LYP single point with band energies (12 atoms, 36 k-points, bands at 3 k-points): 19 s on 16 vCPUs (Intel Xeon)."]}}